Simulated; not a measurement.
{"formula": "VO2", "space_group": "Cc", "property": "band gap and magnetic moments under pressure", "method": {"name": "r²SCAN+U (U = 1 eV on V), from cells of slightly less and more volume with the shape and atoms relaxed, at 0 K", "program": "dft", "known_error": "In our tests of r²SCAN on nine mostly stiff crystals without moments, the gap's dE/d ln V was on average 1.0 eV from the measured one and its dE/dP 7 meV per GPa, though a soft crystal's error per GPa can be many times that, and those tests say nothing of a magnet's slopes."}, "notes": ["The remaining notes are on the crystal's structure and ground state.", "r²SCAN+U can choose the wrong magnetic order, or give one to a crystal that really has none.", "A U can give moments to a compound with one d electron that really has none, as it does the metal SrVO₃, and VO₂, whose ions really pair."], "caution": "Some of these results are doubtful; see the notes after them.", "structure": {"cell": {"a": 5.531, "b": 8.154, "c": 9.052, "beta": 91.67}, "sites": [["V", "4a", 0, 0.0716, 0], ["V", "4a", 0.0132, 0.4318, 0.9934], ["V", "4a", 0.24, 0.2387, 0.2544], ["O", "4a", 0.0513, 0.2528, 0.8625], ["O", "4a", 0.1734, 0.0766, 0.37], ["O", "4a", 0.1848, 0.4174, 0.3799], ["O", "4a", 0.3185, 0.0775, 0.0889], ["O", "4a", 0.3222, 0.4198, 0.0937], ["O", "4a", 0.4518, 0.2496, 0.6291]], "relaxed_in": "r²SCAN+U (U = 1 eV on V)", "starting_structure": "a calculated one from the Alexandria database"}, "values": {"gap_slope_with_pressure_meV_per_GPa": null, "gap_slope_with_log_volume_eV": null, "least_direct_gap_slope_with_log_volume_eV": 1.73, "log_moment_slope_with_log_volume": 0.42, "hydrostatic_bulk_modulus_GPa": 107}, "measured": ["Measured on VO2 (monoclinic M1, P21/c): bulk modulus 194 GPa (single crystal, 300 K, single-crystal XRD equation of state)."], "ground_state": {"method": "r²SCAN+U", "program": "dft", "energy_above_hull_meV_per_atom": 80, "band_gap_eV": 0.63, "magnetic_order": "ferromagnetic"}, "notes_on_the_results": {"notes": ["With 2% less and more volume (steps of 0.02 in ln V), and the shape and atoms relaxed, in the same magnetic order, the pressure changes by +2.34 and −1.95 GPa, which is a bulk modulus of 107 GPa. Each 1% of volume changes a by 0.56%, b by 0.11% and c by 0.33%, and the angles too.", "The r²SCAN+U gap changes by −73 meV when squeezed and by +61 meV when stretched. Those make no single slope, as the bottom of the conduction bands moves to another k-point when stretched. The squeezed side alone gives a dE/d ln V of 3.64 eV and the stretched side 3.03, and neither counts as a result.", "The least direct gap changes by −35 meV when squeezed and by +35 meV when stretched, so its dE/d ln V is 1.73 eV and its dE/dP is −16.2 meV per GPa.", "The integral of the spin density's size, which is 0.41 μB per atom, changes by −0.89% when squeezed and by +0.78% when stretched, so d ln m/d ln V is 0.42. The net moment doesn't change.", "The remaining notes are on the crystal's structure and ground state.", "The crystal lies 80 meV per atom above another structure of this formula, one from our own calculations in space group P2_1/c.", "Another structure of this formula, a measured one (COD 3000344) in space group P2_1/c, lies 71 meV per atom below the crystal."]}, "run_times": {"this_property": ["r²SCAN+U relaxation in a fixed cell, 9 runs (18 atoms, 180 k-points, spin-polarised): from 38 s (1 step) to 2.5 min (8 steps) on 16 vCPUs (AMD EPYC), summing to 15 min.", "r²SCAN+U single point with band energies, 3 runs (18 atoms, 180 k-points, spin-polarised): from 23 s (bands at 43 k-points) to 42 s (bands at 57 k-points) on 16 vCPUs (AMD EPYC), summing to 92 s.", "Together these used 4.4 vCPU-hours."]}}